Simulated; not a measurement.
{"formula": "K3USe4", "space_group": "P2/c", "property": "band gap", "method": {"name": "HSE06, without phonons or spin–orbit coupling", "program": "dft", "known_error": "We have no test on such magnets, and in our tests on four magnetic dioxides of actinides HSE06 missed the measured gap by 0.3 eV on average."}, "notes": ["Whether the gap is direct is judged in the zone of the magnetic cell, which is twice as large as the crystal's primitive cell and folds its bands.", "Spin–orbit coupling, which is left out, splits a partly filled f shell, and may change this gap markedly.", "The remaining notes are on the crystal's structure and ground state.", "A partly filled 5f shell has several states in r²SCAN, and a calculation can end in one that is up to 0.1 eV per atom above the lowest, with another gap and another ranking of the magnetic orders.", "The ground state's moments on uranium are the spins alone, without the orbital moments that spin–orbit coupling brings. The real moments on uranium, and their order, may be quite different, or they may vanish.", "r²SCAN puts the filled 5f levels of uranium too high and the empty ones too low, so the real gap may be much wider than r²SCAN's.", "r²SCAN+rVV10 can choose the wrong magnetic order, or give one to a crystal that really has none."], "caution": "The crystal's structure or ground state is in some doubt; see the notes after the results.", "values": {"band_gap_eV": 2.19, "gap_type": "direct", "least_direct_gap_eV": 2.19, "band_gap_with_spin_orbit_eV": null}, "structure": {"cell": {"a": 7.972, "b": 9.02, "c": 7.441, "beta": 109.64}, "sites": [["K", "2e", 0, 0.113, 0.25], ["K", "2e", 0, 0.6173, 0.25], ["K", "2f", 0.5, 0.8851, 0.25], ["U", "2f", 0.5, 0.3765, 0.25], ["Se", "4g", 0.2774, 0.1695, 0.0385], ["Se", "4g", 0.3028, 0.3984, 0.5001]], "relaxed_in": "r²SCAN+rVV10", "starting_structure": "a calculated one from the Alexandria database"}, "ground_state": {"method": "r²SCAN+rVV10", "program": "dft", "energy_above_hull_meV_per_atom": 0, "band_gap_eV": 1.26, "band_gap_with_spin_orbit_eV": 1.02, "magnetic_order": "antiferromagnetic"}, "notes_on_the_results": {"notes": ["HSE06 with spin–orbit coupling isn't set up here for magnets. The change that the coupling makes in r²SCAN+rVV10 would leave a gap of 1.96 eV, but what it does to this partly filled shell there needn't hold in HSE06.", "The remaining notes are on the crystal's structure and ground state.", "The ground state's band edges weren't searched for again with spin–orbit coupling, so its gap with that may be too wide."]}, "run_times": {"this_property": ["HSE06 single point with band energies, 2 runs (32 atoms, 9 k-points, bands at 5 k-points, spin-polarised): 20 to 23 min each on 32 vCPUs (Intel Xeon).", "PBEsol+U single point, 2 runs (32 atoms, 3 k-points, spin-polarised): 43 to 77 s each on 4 vCPUs (Intel Xeon).", "PBEsol+U search for the lowest filling of the orbitals (32 atoms, 3 k-points, spin-polarised, light settings): 11 min on 4 vCPUs (Intel Xeon).", "Together these used 24 vCPU-hours."]}}